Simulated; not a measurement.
{"fragment": "CH3CH(CH3)OH", "formula": "C3H8O", "covered_by": "Me-amd*, 5 in the cell, or 3.1 a nm²", "abbreviations": {"Me-amd": "N,N'-dimethylacetamidinate, C4H9N2"}, "face": "Ru(0001)", "about": "Part of a network of reactions for the thermal atomic layer deposition of Ru on itself. The slab was cut from the crystal at rev-vdW-DF2's lattice (a = 2.711, c = 4.276 Å), and is 6.4 Å thick, with its lowest 50% of atoms held. In rev-vdW-DF2's tests of this slab with Cl, CO and an adatom, a finer k-mesh than the energies' moved an energy of adsorption by up to 0.01 eV (0.5%), a wider cell (where the site was the same) by 0.01 eV (0.6%), and more held layers by 0.07 eV (3.3%), where the percentages are of those energies' mean size.", "method": "Plane-wave PAW DFT in our DFT code. rev-vdW-DF2 made the structures and vibrations, from starts that learned potentials proposed, and r²SCAN+rVV10, optB88-vdW and RPBE are single points on those structures. optB88-vdW is close kin to rev-vdW-DF2, so their agreement shows little. RPBE has no dispersion, so it binds large fragments too weakly, to the slab and to each other. A star marks what is adsorbed. Energies are electronic, with no zero-point energy unless they say so. PET-MAD ran with D3 dispersion. The slab is Ru100, with its lowest 50 atoms held, in a cell of 1.59 nm² by 27.5 Å, with a dipole correction. Its k-mesh is 2×2 shifted for structures and 3×3 shifted for energies, which are extrapolated from a Gaussian smearing of 0.2 eV. Each energy had a search for lower electronic states. rev-vdW-DF2's also tested for a magnet, and the other methods have spin only where it found one. In a bond or a structure the slab's atoms are marked (s) and the layer's (l), and z is from the slab's highest atom under the layer alone. Atoms count as bonded within 1.22 times the sum of their covalent radii plus 0.1 Å, and hollows of different stacking aren't told apart. Wavenumbers are with the slab held still, so by the reduced mass the stretch of a bond to one of its atoms is too low, by up to about half where that atom is much the lighter. The layer is held still too, so the stretch of a heavy atom's bond to one of its light atoms can be several times too low. The layer's copies are spectators, and whatever the equation names is added to them. Every structure has that same count, which stay whole on the slab but are arranged anew, and its energy is taken against the layer alone, as its own search arranged it, which needn't be the lowest way. What is added can squeeze the spectators into the rest of a small cell, which can cost more than on a wide face at this coverage. Only a metal atom that is added, bare or in a complex, may bond to spectators, and not if one of its ligands is their like. Any other bond to one counts as another species, and so as another step. Whether such a layer would form, or last at a process's temperature, isn't tested here.", "the_layer_alone_in_rev-vdW-DF2": {"copies_by_their_bonds": {"N to 1 Ru (×2)": 3, "N to 1 Ru; N to 2 Ru": 2}}, "known_errors": ["Against 9 binding energies of H, O and small molecules on Ru, Rh and Ir, derived from measurements, the mean absolute error was 0.33 eV (29% of the mean size) in rev-vdW-DF2, 0.49 (43%) in r²SCAN+rVV10, 0.33 (29%) in optB88-vdW and 0.29 (25%) in RPBE. In rev-vdW-DF2, all of them were too strong. RPBE's error is mostly that of NH₃ and two alkanes, which it binds too weakly or not at all. In rev-vdW-DF2, 7 differences between them of over 0.2 eV (0.61 on average) were 25% off, and 100% had the right sign. So rev-vdW-DF2 missed our pass mark (0.2 eV and 25%, with differences under 50% off and 85% right in sign). Trends between faces are barely tested. No measured case had a halogen, a precursor or a large ligand, or was on Mo or a compound.", "That check is of clean faces. Among spectators only two values were checked, water's binding among O on Ru and CO's barrier to burning among O on Rh (with 0.44 of a layer, against the measured 0.5), and the mean absolute error was 0.18 eV (20% of the mean size) in rev-vdW-DF2, 0.33 (37%) in r²SCAN+rVV10, 0.18 (21%) in optB88-vdW and 0.27 (30%) in RPBE. These are too few for a pass.", "A lower arrangement may exist. A fragment that is no step's reactant has seldom had such a start.", "Of 161 random states and tops on covered faces, a search twice as long from another seed found one lower by over 0.1 eV for 29 (18%), by 1.12 eV at most, and only a higher one for 25. It found one for 1 of the 2 that had none.", "In 14 random cases with no spin in the narrower cells, VASP's r²SCAN+rVV10 gave the saddles' heights over their two ends within 0.008 eV of this program's on average (1.0% of their mean size), and 0.04 eV at worst."], "search": "The learned potential PET-MAD relaxed 73 starts, and then 32 changes to the lowest. Some were set aside, as two spectators came within bonding distance (1 start). Another learned potential relaxed the lowest again. DFT relaxed 4 of the proposed structures.", "reaction": "CH3CH(CH3)OH(g) → CH3CH(CH3)OH*", "its_energy_eV": {"covered": {"rev-vdW-DF2": -0.39, "r²SCAN+rVV10": -0.47, "optB88-vdW": -0.53, "RPBE": 0.22, "range": "0.75 eV, 186% of their mean size (0.14 eV without RPBE)", "signs": "differ, but only by RPBE's"}, "clean": {"rev-vdW-DF2": -0.91, "r²SCAN+rVV10": -1.1, "optB88-vdW": -0.97, "RPBE": -0.02}}, "rise_from_the_clean_face_eV": {"rev-vdW-DF2": 0.52, "r²SCAN+rVV10": 0.64, "optB88-vdW": 0.43, "RPBE": 0.24, "range": "0.40 eV, 87% of their mean size (0.21 eV without RPBE)", "signs": "agree"}, "in_rev-vdW-DF2": {"bonded": "it lies clear of the slab", "bonded_on_the_clean_face": "O to 1 Ru", "bonds_to_the_slab_Å": "none, and the nearest contact is 4.25 Å", "own_bonds_Å": {"C1–C5": 1.52, "C5–C7": 1.53, "C5–O11": 1.44}, "bader_charge_e": -0.01, "bader_charges_e": {"C1": 0.03, "C5": 0.51, "C7": 0.02, "O11": -1.06}, "work_function_eV": {"the_layer_alone": 2.63, "with_it": 2.62}, "wavenumbers_cm-1": "20 46 53 58 80 87 215 259 334 365 409 471 806 899 914 930 1061 1110 1141 1234 1322 1339 1354 1369 1428 1432 1443 1455 2862 2935 2947 3004 3009 3016 3026 3637", "to_the_nearest_spectators_Å": ["O11–H(l) 2.45", "H12–C(l) 2.54", "H12–H(l) 2.54"], "structure_Å": "C1 0.00 0.00 6.60; H2 0.92 -0.31 7.12; H3 -0.77 0.21 7.36; H4 -0.34 -0.84 5.98; C5 0.26 1.23 5.75; H6 -0.66 1.49 5.20; C7 0.71 2.43 6.59; H8 0.92 3.30 5.95; H9 -0.08 2.72 7.30; H10 1.62 2.17 7.15; O11 1.28 0.85 4.80; H12 1.33 1.53 4.10; H(l) 1.75 -1.00 3.27; C(l) 0.05 3.30 2.82; H(l) 3.40 2.81 4.81"}, "notes": ["Some of the clean face's values are from a cell of another width.", "CH3CH(CH3)OH* is bound differently on the clean face (O to 1 Ru), so the two faces' values are of unlike states."], "run_times": ["a search for a fragment's layers with the learned potential PET-MAD (220 atoms): 5,787 s on 16 vCPUs (AMD EPYC).", "anneals by molecular dynamics, and relaxations with a learned potential, and not DFT (175 atoms): 136 s on one shared H100.", "relaxations with a learned potential, and not DFT, 2 runs (175 to 187 atoms): 2 to 3 s each on one shared H100.", "rev-vdW-DF2 relaxation of a slab in our DFT code, 8 runs (175 to 187 atoms): 212 to 770 s each on 16 vCPUs (AMD EPYC).", "rev-vdW-DF2 single point on a slab in our DFT code, with a search for lower electronic states, 2 runs (175 atoms): 83 to 777 s each on 16 vCPUs (AMD EPYC).", "a search for a fragment's poses with the learned potential PET-MAD (112 atoms): 652 s on 16 vCPUs (Intel Xeon).", "a search for a fragment's poses among spectators with the learned potential PET-MAD (187 atoms): 1,149 s on 16 vCPUs (AMD EPYC).", "a run of our DFT code that needed more memory, 2 runs (175 to 187 atoms): 310 to 700 s each on 16 vCPUs (AMD EPYC, Intel Xeon).", "rev-vdW-DF2 single point on a slab in our DFT code, with a search for lower electronic states, 2 runs (175 to 187 atoms): 954 to 1,927 s each on 32 vCPUs (Intel Xeon).", "r²SCAN+rVV10 single point on a slab in our DFT code, with a search for lower electronic states, 2 runs (175 to 187 atoms): 538 to 572 s each on 16 vCPUs (AMD EPYC).", "optB88-vdW single point on a slab in our DFT code, with a search for lower electronic states, 2 runs (175 to 187 atoms): 197 to 232 s each on 16 vCPUs (AMD EPYC).", "RPBE single point on a slab in our DFT code, with a search for lower electronic states, 2 runs (175 to 187 atoms): 221 to 417 s each on 16 vCPUs (Intel Xeon).", "rev-vdW-DF2 force constants of an adsorbate by finite differences in our DFT code, 2 runs (187 atoms): 1,662 to 2,244 s each on 16 vCPUs (AMD EPYC, Intel Xeon)."]}